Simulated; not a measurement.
{"formula": "Mg3Ir2Ga7", "space_group": "C2/c", "property": "electric field gradients and quadrupole couplings", "method": {"name": "r²SCAN", "program": "dft", "known_error": "These runs use's own PAW data, which differ from the ground state's."}, "notes": ["The gradients are for atoms at rest. Vzz is the tensor's principal value of largest size. A coupling is the size of eQVzz/h, for the isotope's tabulated quadrupole moment Q (Stone, IAEA, INDC(NDS)-0833, 2021). A site's number counts its element's sites in the structure's order.", "Spin–orbit coupling is left out, which can move the gradients at and beside Ir. In our tests it moved some heavy elements' by next to nothing, and Bi's in Bi₂Se₃ by over half."], "values": {"sites": {"Mg1": {"Vzz_1e21_V_per_m2": -3.67, "asymmetry": 0.06, "isotope": "25Mg", "quadrupole_coupling_size_MHz": 17.7, "highest_NQR_line_MHz": 5.29}, "Mg2": {"Vzz_1e21_V_per_m2": -3.52, "asymmetry": 0.38, "isotope": "25Mg", "quadrupole_coupling_size_MHz": 16.9, "highest_NQR_line_MHz": 4.94}, "Ir": {"Vzz_1e21_V_per_m2": -4.75, "asymmetry": 0.64, "Vzz_axis": "at 57° to its shortest bond (to Ga)", "isotope": "191Ir", "quadrupole_coupling_size_MHz": 93.8, "highest_NQR_line_MHz": 50.0}, "Ga1": {"Vzz_1e21_V_per_m2": -18.5, "asymmetry": 0.01, "isotope": "69Ga", "quadrupole_coupling_size_MHz": 76.3, "highest_NQR_line_MHz": 38.2}, "Ga2": {"Vzz_1e21_V_per_m2": 9.85, "asymmetry": 0.33, "isotope": "69Ga", "quadrupole_coupling_size_MHz": 40.7, "highest_NQR_line_MHz": 20.7}, "Ga3": {"Vzz_1e21_V_per_m2": -7.01, "asymmetry": 0.72, "isotope": "69Ga", "quadrupole_coupling_size_MHz": 29.0, "highest_NQR_line_MHz": 15.7}, "Ga4": {"Vzz_1e21_V_per_m2": -10.9, "asymmetry": 0.57, "isotope": "69Ga", "quadrupole_coupling_size_MHz": 45.0, "highest_NQR_line_MHz": 23.7}}}, "structure": {"cell": {"a": 9.2, "b": 9.512, "c": 9.592, "beta": 93.37}, "sites": [["Mg", "4e", 0, 0.1419, 0.25], ["Mg", "8f", 0.1888, 0.4463, 0.3052], ["Ir", "8f", 0.2453, 0.2757, 0.8503], ["Ga", "4e", 0, 0.7782, 0.25], ["Ga", "8f", 0.0576, 0.3716, 0.0165], ["Ga", "8f", 0.1233, 0.0589, 0.9738], ["Ga", "8f", 0.2233, 0.3361, 0.5951]], "relaxed_in": "r²SCAN", "starting_structure": "a guess, made by putting other elements into another crystal's structure, and relaxing or resizing it with learned potentials"}, "ground_state": {"method": "r²SCAN", "program": "dft", "energy_above_hull_meV_per_atom": 6, "magnetic_order": "none"}, "notes_on_the_results": {"notes": ["By Löwdin's projections in the DFT code, Ir's d orbitals hold 8.28 electrons, and dxy + dx²−y² − (dxz + dyz)/2 − dz² is +0.11, with z along the axis of Vzz. These counts move charge from anions to cations, so they compare only between sites with like neighbours, and to about 0.03 electron. A positive imbalance makes Vzz more positive, but uneven p orbitals, which aren't counted, often outweigh it.", "The gradient at Ir is less sure than the known error says.", "At Mg1, Mg2, Ga1, Ga2, Ga3 and Ga4, a coarser mesh of k-points may change the gradient by up to a quarter, or by 0.04 × 10²¹ V/m² where it is small."]}, "run_times": {"this_property": ["r²SCAN single point with electric field gradients (24 atoms, 500 k-points): 1.9 min on 16 vCPUs (Intel Xeon).", "r²SCAN single point with electric field gradients on a coarser k-mesh as a check (24 atoms, 216 k-points): 2.9 min on 4 vCPUs (Intel Xeon).", "r²SCAN single point (24 atoms, 216 k-points): 56 s on 16 vCPUs (Intel Xeon).", "Together these used 58 vCPU-minutes."]}}